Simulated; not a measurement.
{"series": "A film of a wurtzite-type crystal (0001), 8 cation planes thick, at the polar bulk's lattice, between N-ended NbN(111) electrodes", "what_changes": "the film", "about": "These values are gathered from the members' own records, and the series may have further members that aren't given here. A pair of members is compared in the methods that have both. The methods disagree on it if two put it in opposite orders, each by more than any stated margin, and it's otherwise too close to tell if one is within that margin. Signs are counted likewise. A percentage is null where the mean size is within the margin. Agreement between methods doesn't show that they're right.", "quantities": [{"quantity": "the electron barrier at the top electrode, with the polarisation pointing towards it, with HSE06's band edges, in eV", "methods_and_checks": ["Each is a shorted, periodic stack at 0 K, relaxed in r²SCAN+rVV10 in VASP from one domain, with interfaces that the learned potential PET-MAD proposed. The other methods are single points on that structure. The electrodes are strained onto the film, by amounts and in cells that can differ between members. An alloy is one ordered arrangement. A stack with an electrode of pure Fe, Co or Ni has collinear spin, and any other has no spin, even if it's magnetic. A barrier is the distance from the Fermi level to the film's band edge, extrapolated to its outermost cations along the straight line of the electrostatic potential at its middle's atoms, whose slope is the field. In a polar (001) fluorite that line is fitted with a tail from each face, which falls to 31% a plane, so its field is the one that the middle would have without the faces' distortions. The values with HSE06's edges are r²SCAN+rVV10's, moved by HSE06's shift of the edge in the film's bulk, so for one bulk their changes are r²SCAN+rVV10's own. These ideal interfaces miss our marks against measured ones, which are rough, oxidised and full of defects. Our 52 barriers with HSE06's edges are a mean of 0.6 eV (28%) off, counting three that we couldn't calculate as wholly wrong, and their changes between electrodes 0.47 eV (94%), with 71% of signs right. In GaN the Fermi level always came out too near the valence band, by up to 1.2 eV. In our own tests, HSE06 in the whole stack differed from its edges alone by a mean of 0.15 eV, and by up to 0.7 (25%). An electrode twice as thick moved two stacks' barriers by up to 0.07 eV (3%), and Quantum ESPRESSO matched VASP's PBEsol barriers to a mean of 0.01 eV (under 1%). Faces of nearly the same energy can have very different barriers, and the search can miss a lower one. Between HfO₂, Hf₀.₅Zr₀.₅O₂ and ZrO₂ on one electrode, beyond the usual shift between those films, 30% of the barriers differed by over 0.25 eV (14% of their mean), and the worst by 2.5 eV, which can reverse the change on switching. So such a difference may come from the face that was found, and not from the film or electrode."]}, {"quantity": "the electron barrier at the top electrode, with the polarisation pointing towards it, in eV", "methods_and_checks": ["Each is a shorted, periodic stack at 0 K, relaxed in r²SCAN+rVV10 in VASP from one domain, with interfaces that the learned potential PET-MAD proposed. The other methods are single points on that structure. The electrodes are strained onto the film, by amounts and in cells that can differ between members. An alloy is one ordered arrangement. A stack with an electrode of pure Fe, Co or Ni has collinear spin, and any other has no spin, even if it's magnetic. A barrier is the distance from the Fermi level to the film's band edge, extrapolated to its outermost cations along the straight line of the electrostatic potential at its middle's atoms, whose slope is the field. In a polar (001) fluorite that line is fitted with a tail from each face, which falls to 31% a plane, so its field is the one that the middle would have without the faces' distortions. These ideal interfaces miss our marks against measured ones, which are rough, oxidised and full of defects. Our 52 barriers with HSE06's edges are a mean of 0.6 eV (28%) off, counting three that we couldn't calculate as wholly wrong, and their changes between electrodes 0.47 eV (94%), with 71% of signs right. In GaN the Fermi level always came out too near the valence band, by up to 1.2 eV. In our own tests, HSE06 in the whole stack differed from its edges alone by a mean of 0.15 eV, and by up to 0.7 (25%). An electrode twice as thick moved two stacks' barriers by up to 0.07 eV (3%), and Quantum ESPRESSO matched VASP's PBEsol barriers to a mean of 0.01 eV (under 1%). Faces of nearly the same energy can have very different barriers, and the search can miss a lower one. Between HfO₂, Hf₀.₅Zr₀.₅O₂ and ZrO₂ on one electrode, beyond the usual shift between those films, 30% of the barriers differed by over 0.25 eV (14% of their mean), and the worst by 2.5 eV, which can reverse the change on switching. So such a difference may come from the face that was found, and not from the film or electrode."]}, {"quantity": "the electron barrier at the top electrode, with the polarisation pointing away from it, with HSE06's band edges, in eV", "methods_and_checks": ["Each is a shorted, periodic stack at 0 K, relaxed in r²SCAN+rVV10 in VASP from one domain, with interfaces that the learned potential PET-MAD proposed. The other methods are single points on that structure. The electrodes are strained onto the film, by amounts and in cells that can differ between members. An alloy is one ordered arrangement. A stack with an electrode of pure Fe, Co or Ni has collinear spin, and any other has no spin, even if it's magnetic. A barrier is the distance from the Fermi level to the film's band edge, extrapolated to its outermost cations along the straight line of the electrostatic potential at its middle's atoms, whose slope is the field. In a polar (001) fluorite that line is fitted with a tail from each face, which falls to 31% a plane, so its field is the one that the middle would have without the faces' distortions. The values with HSE06's edges are r²SCAN+rVV10's, moved by HSE06's shift of the edge in the film's bulk, so for one bulk their changes are r²SCAN+rVV10's own. These ideal interfaces miss our marks against measured ones, which are rough, oxidised and full of defects. Our 52 barriers with HSE06's edges are a mean of 0.6 eV (28%) off, counting three that we couldn't calculate as wholly wrong, and their changes between electrodes 0.47 eV (94%), with 71% of signs right. In GaN the Fermi level always came out too near the valence band, by up to 1.2 eV. In our own tests, HSE06 in the whole stack differed from its edges alone by a mean of 0.15 eV, and by up to 0.7 (25%). An electrode twice as thick moved two stacks' barriers by up to 0.07 eV (3%), and Quantum ESPRESSO matched VASP's PBEsol barriers to a mean of 0.01 eV (under 1%). Faces of nearly the same energy can have very different barriers, and the search can miss a lower one. Between HfO₂, Hf₀.₅Zr₀.₅O₂ and ZrO₂ on one electrode, beyond the usual shift between those films, 30% of the barriers differed by over 0.25 eV (14% of their mean), and the worst by 2.5 eV, which can reverse the change on switching. So such a difference may come from the face that was found, and not from the film or electrode."], "members": [{"member": "AlN", "note": "Its cell has 8 Å², with an electrode strained by up to 0%. It has doubts on a distorted electrode.", "HSE06's edges on r²SCAN+rVV10's line-up": 4.37}, {"member": "Al₀.₆₇Sc₀.₃₃N", "note": "Its cell has 28 Å², with an electrode strained by up to 5%. It has doubts on a distorted electrode.", "HSE06's edges on r²SCAN+rVV10's line-up": 1.97}, {"member": "Al₀.₇₅Y₀.₂₅N", "note": "Its cell has 37 Å², with an electrode strained by up to 7%. The film is reconstructed at the face that the polarisation points away from, which can move a barrier by several tenths of an eV. It has doubts on a distorted electrode and the k-mesh.", "HSE06's edges on r²SCAN+rVV10's line-up": 2.27}, {"member": "Al₀.₈₆Sc₀.₁₄N", "note": "Its cell has 61 Å², with an electrode strained by up to 2%. The film is reconstructed at the face that the polarisation points away from, which can move a barrier by several tenths of an eV. It has doubts on a distorted electrode. ", "HSE06's edges on r²SCAN+rVV10's line-up": 3.41}, {"member": "GaN", "note": "Its cell has 9 Å², with an electrode strained by up to 2%.", "HSE06's edges on r²SCAN+rVV10's line-up": 1.9}, {"member": "Ga₀.₆₇Sc₀.₃₃N", "note": "Its cell has 28 Å², with an electrode strained by up to 6%. It has doubts on a distorted electrode.", "HSE06's edges on r²SCAN+rVV10's line-up": 2.31}, {"member": "ZnO", "note": "Its cell has 9 Å², with an electrode strained by up to 4%. It has doubts on a distorted electrode, the k-mesh and carriers that may spill into the film in r²SCAN+rVV10.", "HSE06's edges on r²SCAN+rVV10's line-up": -0.14}, {"member": "Zn₀.₆₇Mg₀.₃₃O", "note": "Its cell has 27 Å², with an electrode strained by up to 4%. It has doubts on a distorted electrode and carriers that may spill into the film in r²SCAN+rVV10.", "HSE06's edges on r²SCAN+rVV10's line-up": 0.46}]}, {"quantity": "the electron barrier at the top electrode, with the polarisation pointing away from it, in eV", "methods_and_checks": ["Each is a shorted, periodic stack at 0 K, relaxed in r²SCAN+rVV10 in VASP from one domain, with interfaces that the learned potential PET-MAD proposed. The other methods are single points on that structure. The electrodes are strained onto the film, by amounts and in cells that can differ between members. An alloy is one ordered arrangement. A stack with an electrode of pure Fe, Co or Ni has collinear spin, and any other has no spin, even if it's magnetic. A barrier is the distance from the Fermi level to the film's band edge, extrapolated to its outermost cations along the straight line of the electrostatic potential at its middle's atoms, whose slope is the field. In a polar (001) fluorite that line is fitted with a tail from each face, which falls to 31% a plane, so its field is the one that the middle would have without the faces' distortions. These ideal interfaces miss our marks against measured ones, which are rough, oxidised and full of defects. Our 52 barriers with HSE06's edges are a mean of 0.6 eV (28%) off, counting three that we couldn't calculate as wholly wrong, and their changes between electrodes 0.47 eV (94%), with 71% of signs right. In GaN the Fermi level always came out too near the valence band, by up to 1.2 eV. In our own tests, HSE06 in the whole stack differed from its edges alone by a mean of 0.15 eV, and by up to 0.7 (25%). An electrode twice as thick moved two stacks' barriers by up to 0.07 eV (3%), and Quantum ESPRESSO matched VASP's PBEsol barriers to a mean of 0.01 eV (under 1%). Faces of nearly the same energy can have very different barriers, and the search can miss a lower one. Between HfO₂, Hf₀.₅Zr₀.₅O₂ and ZrO₂ on one electrode, beyond the usual shift between those films, 30% of the barriers differed by over 0.25 eV (14% of their mean), and the worst by 2.5 eV, which can reverse the change on switching. So such a difference may come from the face that was found, and not from the film or electrode."]}, {"quantity": "the upward polarisation in the film's middle, as a share of the bulk's at the same strain, after relaxing from the upward state", "methods_and_checks": ["Each is a shorted, periodic stack at 0 K, relaxed in r²SCAN+rVV10 in VASP from one domain, with interfaces that the learned potential PET-MAD proposed. The other methods are single points on that structure. The electrodes are strained onto the film, by amounts and in cells that can differ between members. An alloy is one ordered arrangement. A stack with an electrode of pure Fe, Co or Ni has collinear spin, and any other has no spin, even if it's magnetic. The barriers' changes on switching also miss our mark. Eight are a mean of 0.7 eV (130%) from measured ones, which is worse than guessing no change. SrRuO₃'s screening length on BaTiO₃ is 2.1 and 3.4 times two measured ones. An electrode twice as thick moved two stacks' changes by 0.05 eV (14 and 10%). Faces of nearly the same energy can have very different barriers, and the search can miss a lower one. Between HfO₂, Hf₀.₅Zr₀.₅O₂ and ZrO₂ on one electrode, beyond the usual shift between those films, 30% of the barriers differed by over 0.25 eV (14% of their mean), and the worst by 2.5 eV, which can reverse the change on switching. So such a difference may come from the face that was found, and not from the film or electrode."], "members": [{"member": "AlN", "note": "Its cell has 8 Å², with an electrode strained by up to 0%. It has doubts on a distorted electrode.", "r²SCAN+rVV10": 0.98}, {"member": "Al₀.₆₇Sc₀.₃₃N", "note": "Its cell has 28 Å², with an electrode strained by up to 5%. It has doubts on a distorted electrode.", "r²SCAN+rVV10": 1.0}, {"member": "Al₀.₇₅Y₀.₂₅N", "note": "Its cell has 37 Å², with an electrode strained by up to 7%. The film is reconstructed at the face that the polarisation points away from, which can move a barrier by several tenths of an eV. It has doubts on a distorted electrode and the k-mesh.", "r²SCAN+rVV10": 0.99}, {"member": "Al₀.₈₆B₀.₁₄N", "note": "Its cell has 56 Å², with an electrode strained by up to 3%. Polarised upwards: Its middle is no longer one crystal: its layers differ, or its cells side by side do, as in domains. So no barrier or polarisation is given. The film is reconstructed at the face that the polarisation points towards, which can move a barrier by several tenths of an eV. It has doubts on a distorted electrode. "}, {"member": "Al₀.₈₆Sc₀.₁₄N", "note": "Its cell has 61 Å², with an electrode strained by up to 2%. The film is reconstructed at the face that the polarisation points away from, which can move a barrier by several tenths of an eV. It has doubts on a distorted electrode. ", "r²SCAN+rVV10": 0.97}, {"member": "GaN", "note": "Its cell has 9 Å², with an electrode strained by up to 2%.", "r²SCAN+rVV10": 0.99}, {"member": "Ga₀.₆₇Sc₀.₃₃N", "note": "Its cell has 28 Å², with an electrode strained by up to 6%. It has doubts on a distorted electrode.", "r²SCAN+rVV10": 0.99}, {"member": "ZnO", "note": "Its cell has 9 Å², with an electrode strained by up to 4%. It has doubts on a distorted electrode, the k-mesh and carriers that may spill into the film in r²SCAN+rVV10.", "r²SCAN+rVV10": 1.01}, {"member": "Zn₀.₆₇Mg₀.₃₃O", "note": "Its cell has 27 Å², with an electrode strained by up to 4%. It has doubts on a distorted electrode and carriers that may spill into the film in r²SCAN+rVV10.", "r²SCAN+rVV10": 1.0}]}, {"quantity": "the top electrode's electron barrier with the polarisation pointing away from it, less that with it pointing towards it, in eV", "methods_and_checks": ["Each is a shorted, periodic stack at 0 K, relaxed in r²SCAN+rVV10 in VASP from one domain, with interfaces that the learned potential PET-MAD proposed. The other methods are single points on that structure. The electrodes are strained onto the film, by amounts and in cells that can differ between members. An alloy is one ordered arrangement. A stack with an electrode of pure Fe, Co or Ni has collinear spin, and any other has no spin, even if it's magnetic. A barrier is the distance from the Fermi level to the film's band edge, extrapolated to its outermost cations along the straight line of the electrostatic potential at its middle's atoms, whose slope is the field. In a polar (001) fluorite that line is fitted with a tail from each face, which falls to 31% a plane, so its field is the one that the middle would have without the faces' distortions. A cubic electrode on a perovskite starts from one registry in both polarities, and otherwise each polarity has its own lowest interfaces. A change in their bonding can outweigh the imperfect screening, and reverse the sign. The barriers' changes on switching also miss our mark. Eight are a mean of 0.7 eV (130%) from measured ones, which is worse than guessing no change. SrRuO₃'s screening length on BaTiO₃ is 2.1 and 3.4 times two measured ones. An electrode twice as thick moved two stacks' changes by 0.05 eV (14 and 10%). Faces of nearly the same energy can have very different barriers, and the search can miss a lower one. Between HfO₂, Hf₀.₅Zr₀.₅O₂ and ZrO₂ on one electrode, beyond the usual shift between those films, 30% of the barriers differed by over 0.25 eV (14% of their mean), and the worst by 2.5 eV, which can reverse the change on switching. So such a difference may come from the face that was found, and not from the film or electrode."], "members": [{"member": "AlN", "note": "Its cell has 8 Å², with an electrode strained by up to 0%. It has doubts on a distorted electrode.", "r²SCAN+rVV10": 1.01, "PBEsol": 0.83, "LDA": 0.83, "RPBE": 0.86, "TASK": 1.14}, {"member": "Al₀.₆₇Sc₀.₃₃N", "note": "Its cell has 28 Å², with an electrode strained by up to 5%. It has doubts on a distorted electrode."}, {"member": "Al₀.₇₅Y₀.₂₅N", "note": "Its cell has 37 Å², with an electrode strained by up to 7%. The film is reconstructed at the face that the polarisation points away from, which can move a barrier by several tenths of an eV. It has doubts on a distorted electrode and the k-mesh.", "r²SCAN+rVV10": 0.28, "PBEsol": 0.29, "LDA": 0.28, "RPBE": 0.3}, {"member": "Al₀.₈₆Sc₀.₁₄N", "note": "Its cell has 61 Å², with an electrode strained by up to 2%. The film is reconstructed at the face that the polarisation points away from, which can move a barrier by several tenths of an eV. It has doubts on a distorted electrode. "}, {"member": "GaN", "note": "Its cell has 9 Å², with an electrode strained by up to 2%.", "r²SCAN+rVV10": 0.44, "PBEsol": 0.35, "LDA": 0.36, "RPBE": 0.36}, {"member": "Ga₀.₆₇Sc₀.₃₃N", "note": "Its cell has 28 Å², with an electrode strained by up to 6%. It has doubts on a distorted electrode."}, {"member": "ZnO", "note": "Its cell has 9 Å², with an electrode strained by up to 4%. It has doubts on a distorted electrode, the k-mesh and carriers that may spill into the film in r²SCAN+rVV10.", "PBEsol": -0.51}, {"member": "Zn₀.₆₇Mg₀.₃₃O", "note": "Its cell has 27 Å², with an electrode strained by up to 4%. It has doubts on a distorted electrode and carriers that may spill into the film in r²SCAN+rVV10.", "r²SCAN+rVV10": -0.21, "PBEsol": -0.17, "LDA": -0.16, "RPBE": -0.17}]}, {"quantity": "the top electrode's effective screening length, in Å", "methods_and_checks": ["Each is a shorted, periodic stack at 0 K, relaxed in r²SCAN+rVV10 in VASP from one domain, with interfaces that the learned potential PET-MAD proposed. The other methods are single points on that structure. The electrodes are strained onto the film, by amounts and in cells that can differ between members. An alloy is one ordered arrangement. A stack with an electrode of pure Fe, Co or Ni has collinear spin, and any other has no spin, even if it's magnetic. A barrier is the distance from the Fermi level to the film's band edge, extrapolated to its outermost cations along the straight line of the electrostatic potential at its middle's atoms, whose slope is the field. In a polar (001) fluorite that line is fitted with a tail from each face, which falls to 31% a plane, so its field is the one that the middle would have without the faces' distortions. The effective screening length is ε₀ times the barrier's change on switching, over the displacement field's. A cubic electrode on a perovskite starts from one registry in both polarities, and otherwise each polarity has its own lowest interfaces. A change in their bonding can outweigh the imperfect screening, and reverse the sign. The barriers' changes on switching also miss our mark. Eight are a mean of 0.7 eV (130%) from measured ones, which is worse than guessing no change. SrRuO₃'s screening length on BaTiO₃ is 2.1 and 3.4 times two measured ones. An electrode twice as thick moved two stacks' changes by 0.05 eV (14 and 10%). Faces of nearly the same energy can have very different barriers, and the search can miss a lower one. Between HfO₂, Hf₀.₅Zr₀.₅O₂ and ZrO₂ on one electrode, beyond the usual shift between those films, 30% of the barriers differed by over 0.25 eV (14% of their mean), and the worst by 2.5 eV, which can reverse the change on switching. So such a difference may come from the face that was found, and not from the film or electrode."], "members": [{"member": "AlN", "note": "Its cell has 8 Å², with an electrode strained by up to 0%. It has doubts on a distorted electrode.", "r²SCAN+rVV10": 0.034}, {"member": "Al₀.₆₇Sc₀.₃₃N", "note": "Its cell has 28 Å², with an electrode strained by up to 5%. It has doubts on a distorted electrode."}, {"member": "Al₀.₇₅Y₀.₂₅N", "note": "Its cell has 37 Å², with an electrode strained by up to 7%. The film is reconstructed at the face that the polarisation points away from, which can move a barrier by several tenths of an eV. It has doubts on a distorted electrode and the k-mesh.", "r²SCAN+rVV10": 0.011}, {"member": "Al₀.₈₆Sc₀.₁₄N", "note": "Its cell has 61 Å², with an electrode strained by up to 2%. The film is reconstructed at the face that the polarisation points away from, which can move a barrier by several tenths of an eV. It has doubts on a distorted electrode. "}, {"member": "GaN", "note": "Its cell has 9 Å², with an electrode strained by up to 2%.", "r²SCAN+rVV10": 0.015}, {"member": "Ga₀.₆₇Sc₀.₃₃N", "note": "Its cell has 28 Å², with an electrode strained by up to 6%. It has doubts on a distorted electrode."}, {"member": "ZnO", "note": "Its cell has 9 Å², with an electrode strained by up to 4%. It has doubts on a distorted electrode, the k-mesh and carriers that may spill into the film in r²SCAN+rVV10.", "r²SCAN+rVV10": -0.028}, {"member": "Zn₀.₆₇Mg₀.₃₃O", "note": "Its cell has 27 Å², with an electrode strained by up to 4%. It has doubts on a distorted electrode and carriers that may spill into the film in r²SCAN+rVV10.", "r²SCAN+rVV10": -0.011}]}, {"quantity": "the field along the polarisation, in MV/cm", "methods_and_checks": ["Each is a shorted, periodic stack at 0 K, relaxed in r²SCAN+rVV10 in VASP from one domain, with interfaces that the learned potential PET-MAD proposed. The other methods are single points on that structure. The electrodes are strained onto the film, by amounts and in cells that can differ between members. An alloy is one ordered arrangement. A stack with an electrode of pure Fe, Co or Ni has collinear spin, and any other has no spin, even if it's magnetic. A barrier is the distance from the Fermi level to the film's band edge, extrapolated to its outermost cations along the straight line of the electrostatic potential at its middle's atoms, whose slope is the field. In a polar (001) fluorite that line is fitted with a tail from each face, which falls to 31% a plane, so its field is the one that the middle would have without the faces' distortions. A cubic electrode on a perovskite starts from one registry in both polarities, and otherwise each polarity has its own lowest interfaces. A change in their bonding can outweigh the imperfect screening, and reverse the sign. The barriers' changes on switching also miss our mark. Eight are a mean of 0.7 eV (130%) from measured ones, which is worse than guessing no change. SrRuO₃'s screening length on BaTiO₃ is 2.1 and 3.4 times two measured ones. An electrode twice as thick moved two stacks' changes by 0.05 eV (14 and 10%). Faces of nearly the same energy can have very different barriers, and the search can miss a lower one. Between HfO₂, Hf₀.₅Zr₀.₅O₂ and ZrO₂ on one electrode, beyond the usual shift between those films, 30% of the barriers differed by over 0.25 eV (14% of their mean), and the worst by 2.5 eV, which can reverse the change on switching. So such a difference may come from the face that was found, and not from the film or electrode."], "members": [{"member": "AlN", "note": "Its cell has 8 Å², with an electrode strained by up to 0%. It has doubts on a distorted electrode.", "r²SCAN+rVV10": -5.83, "PBEsol": -4.78, "LDA": -4.8, "RPBE": -4.98, "TASK": -6.59}, {"member": "Al₀.₆₇Sc₀.₃₃N", "note": "Its cell has 28 Å², with an electrode strained by up to 5%. It has doubts on a distorted electrode."}, {"member": "Al₀.₇₅Y₀.₂₅N", "note": "Its cell has 37 Å², with an electrode strained by up to 7%. The film is reconstructed at the face that the polarisation points away from, which can move a barrier by several tenths of an eV. It has doubts on a distorted electrode and the k-mesh.", "r²SCAN+rVV10": -1.54, "PBEsol": -1.59, "LDA": -1.52, "RPBE": -1.63}, {"member": "Al₀.₈₆Sc₀.₁₄N", "note": "Its cell has 61 Å², with an electrode strained by up to 2%. The film is reconstructed at the face that the polarisation points away from, which can move a barrier by several tenths of an eV. It has doubts on a distorted electrode. "}, {"member": "GaN", "note": "Its cell has 9 Å², with an electrode strained by up to 2%.", "r²SCAN+rVV10": -2.4, "PBEsol": -1.92, "LDA": -1.98, "RPBE": -1.97}, {"member": "Ga₀.₆₇Sc₀.₃₃N", "note": "Its cell has 28 Å², with an electrode strained by up to 6%. It has doubts on a distorted electrode."}, {"member": "ZnO", "note": "Its cell has 9 Å², with an electrode strained by up to 4%. It has doubts on a distorted electrode, the k-mesh and carriers that may spill into the film in r²SCAN+rVV10.", "r²SCAN+rVV10": 3.04, "PBEsol": 2.8, "LDA": 2.84, "RPBE": 2.83}, {"member": "Zn₀.₆₇Mg₀.₃₃O", "note": "Its cell has 27 Å², with an electrode strained by up to 4%. It has doubts on a distorted electrode and carriers that may spill into the film in r²SCAN+rVV10.", "r²SCAN+rVV10": 1.16, "PBEsol": 0.93, "LDA": 0.9, "RPBE": 0.95}]}, {"quantity": "the electron barrier with the polarisation pointing away from the electrode, where HSE06 was also run in the whole stack, in eV", "methods_and_checks": ["Each is a shorted, periodic stack at 0 K, relaxed in r²SCAN+rVV10 in VASP from one domain, with interfaces that the learned potential PET-MAD proposed. The other methods are single points on that structure. The electrodes are strained onto the film, by amounts and in cells that can differ between members. An alloy is one ordered arrangement. A stack with an electrode of pure Fe, Co or Ni has collinear spin, and any other has no spin, even if it's magnetic. A barrier is the distance from the Fermi level to the film's band edge, extrapolated to its outermost cations along the straight line of the electrostatic potential at its middle's atoms, whose slope is the field. In a polar (001) fluorite that line is fitted with a tail from each face, which falls to 31% a plane, so its field is the one that the middle would have without the faces' distortions. The values with HSE06's edges are r²SCAN+rVV10's, moved by HSE06's shift of the edge in the film's bulk, so for one bulk their changes are r²SCAN+rVV10's own. These ideal interfaces miss our marks against measured ones, which are rough, oxidised and full of defects. Our 52 barriers with HSE06's edges are a mean of 0.6 eV (28%) off, counting three that we couldn't calculate as wholly wrong, and their changes between electrodes 0.47 eV (94%), with 71% of signs right. In GaN the Fermi level always came out too near the valence band, by up to 1.2 eV. In our own tests, HSE06 in the whole stack differed from its edges alone by a mean of 0.15 eV, and by up to 0.7 (25%). An electrode twice as thick moved two stacks' barriers by up to 0.07 eV (3%), and Quantum ESPRESSO matched VASP's PBEsol barriers to a mean of 0.01 eV (under 1%). Faces of nearly the same energy can have very different barriers, and the search can miss a lower one. Between HfO₂, Hf₀.₅Zr₀.₅O₂ and ZrO₂ on one electrode, beyond the usual shift between those films, 30% of the barriers differed by over 0.25 eV (14% of their mean), and the worst by 2.5 eV, which can reverse the change on switching. So such a difference may come from the face that was found, and not from the film or electrode."], "members": [{"member": "AlN", "note": "Its cell has 8 Å², with an electrode strained by up to 0%. It has doubts on a distorted electrode and the k-mesh.", "HSE06's edges on r²SCAN+rVV10's line-up": 4.37, "HSE06 in the whole stack": 4.66}, {"member": "Al₀.₆₇Sc₀.₃₃N", "note": "Its cell has 28 Å², with an electrode strained by up to 5%. It has doubts on a distorted electrode.", "HSE06's edges on r²SCAN+rVV10's line-up": 1.97, "HSE06 in the whole stack": 2.03}, {"member": "GaN", "note": "Its cell has 9 Å², with an electrode strained by up to 2%. It has doubts on the k-mesh.", "HSE06's edges on r²SCAN+rVV10's line-up": 1.9, "HSE06 in the whole stack": 1.85}], "agreement": {"margin": 0.05, "HSE06 in the whole stack against HSE06's edges on r²SCAN+rVV10's line-up": {"on_each_member's_sign": {"agree": 3, "disagree": 0}, "on_each_pair's_order": {"agree": 3, "disagree": 0}, "mean_absolute_difference_as_percent_of_the_mean_size": 4.9, "mean_absolute_difference_in_changes_between_members_as_percent_of_their_mean_size": 13.8}}}, {"quantity": "the electron barrier with the polarisation pointing towards the electrode, where HSE06 was also run in the whole stack, in eV", "methods_and_checks": ["Each is a shorted, periodic stack at 0 K, relaxed in r²SCAN+rVV10 in VASP from one domain, with interfaces that the learned potential PET-MAD proposed. The other methods are single points on that structure. The electrodes are strained onto the film, by amounts and in cells that can differ between members. An alloy is one ordered arrangement. A stack with an electrode of pure Fe, Co or Ni has collinear spin, and any other has no spin, even if it's magnetic. A barrier is the distance from the Fermi level to the film's band edge, extrapolated to its outermost cations along the straight line of the electrostatic potential at its middle's atoms, whose slope is the field. In a polar (001) fluorite that line is fitted with a tail from each face, which falls to 31% a plane, so its field is the one that the middle would have without the faces' distortions. The values with HSE06's edges are r²SCAN+rVV10's, moved by HSE06's shift of the edge in the film's bulk, so for one bulk their changes are r²SCAN+rVV10's own. These ideal interfaces miss our marks against measured ones, which are rough, oxidised and full of defects. Our 52 barriers with HSE06's edges are a mean of 0.6 eV (28%) off, counting three that we couldn't calculate as wholly wrong, and their changes between electrodes 0.47 eV (94%), with 71% of signs right. In GaN the Fermi level always came out too near the valence band, by up to 1.2 eV. In our own tests, HSE06 in the whole stack differed from its edges alone by a mean of 0.15 eV, and by up to 0.7 (25%). An electrode twice as thick moved two stacks' barriers by up to 0.07 eV (3%), and Quantum ESPRESSO matched VASP's PBEsol barriers to a mean of 0.01 eV (under 1%). Faces of nearly the same energy can have very different barriers, and the search can miss a lower one. Between HfO₂, Hf₀.₅Zr₀.₅O₂ and ZrO₂ on one electrode, beyond the usual shift between those films, 30% of the barriers differed by over 0.25 eV (14% of their mean), and the worst by 2.5 eV, which can reverse the change on switching. So such a difference may come from the face that was found, and not from the film or electrode."], "members": [{"member": "AlN", "note": "Its cell has 8 Å², with an electrode strained by up to 0%. It has doubts on a distorted electrode and the k-mesh.", "HSE06's edges on r²SCAN+rVV10's line-up": 3.36, "HSE06 in the whole stack": 3.52}, {"member": "Al₀.₆₇Sc₀.₃₃N", "note": "Its cell has 28 Å², with an electrode strained by up to 5%. It has doubts on a distorted electrode.", "HSE06's edges on r²SCAN+rVV10's line-up": 1.87, "HSE06 in the whole stack": 1.97}, {"member": "GaN", "note": "Its cell has 9 Å², with an electrode strained by up to 2%. It has doubts on the k-mesh.", "HSE06's edges on r²SCAN+rVV10's line-up": 1.46, "HSE06 in the whole stack": 1.42}], "agreement": {"margin": 0.05, "HSE06 in the whole stack against HSE06's edges on r²SCAN+rVV10's line-up": {"on_each_member's_sign": {"agree": 3, "disagree": 0}, "on_each_pair's_order": {"agree": 3, "disagree": 0}, "mean_difference": 0.0733, "mean_absolute_difference_as_percent_of_the_mean_size": 4.5, "mean_absolute_difference_in_changes_between_members_as_percent_of_their_mean_size": 10.5}}}]}